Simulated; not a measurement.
{"material": "amorphous Zr₀.₆Hf₀.₄O₂ on GaAs", "family": "amorphous insulators on silicon, germanium and other cubic channels", "design": {"channel": "GaAs", "host": "Zr", "guest": "Hf", "share": 0.4, "nitrogen": 0}, "what": "one periodic stack of amorphous Zr₀.₆Hf₀.₄O₂ and GaAs(001), with two interfaces", "formula": "Ga48Hf17Zr25As40O96", "method": "A stack is periodic, with two abrupt interfaces on GaAs(001), and has no native oxide, interlayer, hydrogen or fixed charge. Both of the channel's faces end in Ga. The insulator has just enough extra anions to take the electrons of the faces' cut bonds. The insulator was melted and quenched between the faces by the learned potential PET-MAD, with every mass set to 25 u, under restraints that keep the channel whole, its back bonds free of anions, the anions apart and the film unpolarised. Then r²SCAN relaxed it for up to about eight steps at one k-point, with the channel's inner planes held, and lined up the two sides by the potentials at their atoms. The insulator's edges are medians over 6 cells of the glass alone, which PET-MAD quenched and r²SCAN relaxed. They are from PBE0 with 1/ε∞ of exact exchange, in one snapshot of PET-MAD's zero-point and 300 K vibrations. The channel's edges are HSE06's at r²SCAN's lattice, with the valence edge raised as spin–orbit coupling raises r²SCAN's. The code is our DFT code, but for the channel's lattice and spin–orbit shift and the glass's ε∞, which are VASP's.", "check_against_measurements": {"summary": "This method failed its check, against internal photoemission from one group on 12 channels and photoemission from seven groups on silicon. Between channels, a change in the insulator's conduction edge over the channel's valence edge was 0.68 eV off (root mean square), where 0.5 was allowed and predicting no change gives 0.70. A change of insulator was 0.69 eV off for electrons, against 0.64, and 0.87 for holes, against 0.92. Without silica, both were about twice as far off as predicting no change. Against internal photoemission, the conduction edges of insulators other than silica lay 0.5 eV too low on silicon, on average, and 0.5 eV too high on germanium. Barriers for holes were 0.7 eV too high on average, and Al₂O₃'s and HfO₂'s on silicon 0.9 to 2.3 eV too high. Nine of the alloy channels weren't compared, SiGe among them. The channel's gap, which the barrier for electrons subtracts, is unchecked, as are the density, the permittivity and the bonds.", "properties": {}}, "caveats": ["The potential feels no long-range field, and it sets where the ions near the interface end up, and so the interface's dipole. Melting eight pairs again in r²SCAN moved their mean barriers by up to 0.7 eV, and the standard errors leave that out.", "A stack has a gap if r²SCAN gives it over 0.3 eV at its one k-point. The others are averaged in, and the mean is unsound if they are the majority.", "By our own rule, a cell is partly crystallised if its cations' strongest Bragg peak is over half a perfect crystal's. Glassy ones have 0.15 to 0.4 of it, and some lie between.", "The hybrid's gaps of these glasses can miss those of real films by about 2 eV either way. Silica's is 9.9 eV against a measured 8.9 (Afanas'ev and Stesmans, 2000)."], "this_stack": {"electron_barrier_ev": 2.182, "hole_barrier_ev": 2.219, "r2scan_gap_at_one_k_point_ev": 1.761}, "mean_of_all_stacks": {"electron_barrier_ev": 1.685, "hole_barrier_ev": 2.717, "percent_with_a_gap": 100.0}, "partly_crystallised": false, "strongest_bragg_peak_of_the_cations": 0.472, "mean_atom_of_the_channel_faces": {"bonds_to_insulator_anions": 2.0, "bonds_to_insulator_cations": 0.062, "bonds_along_the_face": 0.0, "share_with_under_four_bonds": 0.062}, "largest_force_left_ev_angstrom": 0.448, "quench_ps": 13.8, "structure_from_learned_potential": {"lattice_angstrom": [[11.336, 0.0, 0.0], [0.0, 11.336, 0.0], [0.0, 0.0, 30.345]], "sites_fractional": [["Ga", 0.0244, 0.016, 0.4732], ["Ga", 0.2428, 0.2195, 0.4718], ["Ga", 0.0061, 0.5101, 0.4708], ["Ga", 0.2178, 0.7272, 0.4639], ["Ga", 0.548, 0.0104, 0.4796], ["Ga", 0.7368, 0.223, 0.4663], ["Ga", 0.5039, 0.4919, 0.4594], ["Ga", 0.7269, 0.7158, 0.4616], ["As", 0.1269, 0.3689, 0.4268], ["As", 0.3831, 0.1107, 0.4262], ["As", 0.1234, 0.8795, 0.421], ["As", 0.3639, 0.6169, 0.4203], ["As", 0.6322, 0.3654, 0.4184], ["As", 0.8811, 0.1172, 0.4228], ["As", 0.6218, 0.8718, 0.4225], ["As", 0.8797, 0.62, 0.4194], ["Ga", 0.9996, 0.2507, 0.3758], ["Ga", 0.2551, 0.0019, 0.3749], ["Ga", 0.9987, 0.7527, 0.3737], ["Ga", 0.2433, 0.4916, 0.374], ["Ga", 0.4946, 0.2428, 0.3754], ["Ga", 0.75, 0.9967, 0.3747], ["Ga", 0.494, 0.7488, 0.3748], ["Ga", 0.7513, 0.4985, 0.3728], ["As", 0.125, 0.125, 0.3269], ["As", 0.375, 0.375, 0.3269], ["As", 0.125, 0.625, 0.3269], ["As", 0.375, 0.875, 0.3269], ["As", 0.625, 0.125, 0.3269], ["As", 0.875, 0.375, 0.3269], ["As", 0.625, 0.625, 0.3269], ["As", 0.875, 0.875, 0.3269], ["Ga", 0.0, 0.0, 0.2802], ["Ga", 0.25, 0.25, 0.2802], ["Ga", 0.0, 0.5, 0.2802], ["Ga", 0.25, 0.75, 0.2802], ["Ga", 0.5, 0.0, 0.2802], ["Ga", 0.75, 0.25, 0.2802], ["Ga", 0.5, 0.5, 0.2802], ["Ga", 0.75, 0.75, 0.2802], ["As", 0.125, 0.375, 0.2335], ["As", 0.375, 0.125, 0.2335], ["As", 0.125, 0.875, 0.2335], ["As", 0.375, 0.625, 0.2335], ["As", 0.625, 0.375, 0.2335], ["As", 0.875, 0.125, 0.2335], ["As", 0.625, 0.875, 0.2335], ["As", 0.875, 0.625, 0.2335], ["Ga", 0.0, 0.25, 0.1868], ["Ga", 0.25, 0.0, 0.1868], ["Ga", 0.0, 0.75, 0.1868], ["Ga", 0.25, 0.5, 0.1868], ["Ga", 0.5, 0.25, 0.1868], ["Ga", 0.75, 0.0, 0.1868], ["Ga", 0.5, 0.75, 0.1868], ["Ga", 0.75, 0.5, 0.1868], ["As", 0.125, 0.125, 0.1401], ["As", 0.375, 0.375, 0.1401], ["As", 0.125, 0.625, 0.1401], ["As", 0.375, 0.875, 0.1401], ["As", 0.625, 0.125, 0.1401], ["As", 0.875, 0.375, 0.1401], ["As", 0.625, 0.625, 0.1401], ["As", 0.875, 0.875, 0.1401], ["Ga", 0.9972, 0.0045, 0.0916], ["Ga", 0.2439, 0.2542, 0.0944], ["Ga", 0.0007, 0.5026, 0.0926], ["Ga", 0.2487, 0.7529, 0.096], ["Ga", 0.5036, 0.9984, 0.0962], ["Ga", 0.7461, 0.2554, 0.0896], ["Ga", 0.5011, 0.5045, 0.0936], ["Ga", 0.7561, 0.7488, 0.0908], ["As", 0.1264, 0.3799, 0.0452], ["As", 0.3897, 0.142, 0.0533], ["As", 0.1375, 0.8836, 0.0458], ["As", 0.3873, 0.6474, 0.0522], ["As", 0.6255, 0.3961, 0.0416], ["As", 0.8772, 0.1302, 0.0411], ["As", 0.6333, 0.8868, 0.0475], ["As", 0.8952, 0.6321, 0.0401], ["Ga", 0.9783, 0.2806, 0.9957], ["Ga", 0.3044, 0.9855, 0.0125], ["Ga", 0.0669, 0.7309, 0.9969], ["Ga", 0.2677, 0.5179, 0.0101], ["Ga", 0.499, 0.263, 0.9971], ["Ga", 0.723, 0.0337, 0.9963], ["Ga", 0.4998, 0.7822, 0.9995], ["Ga", 0.7811, 0.4977, 0.9921], ["O", 0.3579, 0.6365, 0.8955], ["Hf", 0.412, 0.635, 0.6434], ["O", 0.8941, 0.3618, 0.628], ["O", 0.5962, 0.1668, 0.4923], ["O", 0.6053, 0.6123, 0.4775], ["O", 0.485, 0.46, 0.5193], ["Hf", 0.1844, 0.5882, 0.7028], ["Zr", 0.394, 0.1208, 0.7396], ["O", 0.4895, 0.4852, 0.6806], ["O", 0.0123, 0.6611, 0.8719], ["O", 0.5284, 0.7404, 0.6657], ["O", 0.4602, 0.3203, 0.6193], ["O", 0.3404, 0.6724, 0.7054], ["O", 0.0394, 0.2916, 0.5702], ["Zr", 0.5316, 0.357, 0.8474], ["O", 0.0603, 0.2629, 0.9452], ["Hf", 0.3725, 0.3913, 0.5657], ["O", 0.5715, 0.0869, 0.7593], ["O", 0.1573, 0.4728, 0.9166], ["O", 0.1249, 0.9024, 0.7634], ["O", 0.3767, 0.0091, 0.803], ["Hf", 0.036, 0.5964, 0.8093], ["Zr", 0.1566, 0.6592, 0.5607], ["O", 0.447, 0.4504, 0.7927], ["O", 0.7772, 0.5748, 0.9396], ["O", 0.7299, 0.7509, 0.8475], ["O", 0.9821, 0.1995, 0.8181], ["O", 0.2562, 0.5022, 0.6481], ["O", 0.512, 0.7474, 0.565], ["O", 0.9597, 0.9305, 0.5168], ["O", 0.6574, 0.9203, 0.6902], ["O", 0.4184, 0.9231, 0.9747], ["O", 0.12, 0.6694, 0.7571], ["O", 0.056, 0.1209, 0.7346], ["Hf", 0.5461, 0.0696, 0.8282], ["O", 0.9111, 0.7105, 0.7767], ["Hf", 0.5776, 0.4385, 0.7416], ["O", 0.7173, 0.4866, 0.572], ["O", 0.7196, 0.0246, 0.8188], ["O", 0.5408, 0.6681, 0.9616], ["Zr", 0.8498, 0.3546, 0.5615], ["O", 0.0285, 0.4291, 0.7921], ["Zr", 0.3813, 0.8645, 0.5597], ["O", 0.2366, 0.2951, 0.611], ["Zr", 0.1006, 0.2983, 0.7493], ["O", 0.3668, 0.4454, 0.9686], ["O", 0.0064, 0.5246, 0.6828], ["O", 0.7072, 0.9774, 0.5121], ["Zr", 0.9059, 0.6517, 0.6396], ["O", 0.8757, 0.8287, 0.9098], ["O", 0.5411, 0.5474, 0.8599], ["O", 0.5004, 0.5327, 0.5972], ["O", 0.8222, 0.081, 0.6846], ["O", 0.8348, 0.3465, 0.9738], ["Zr", 0.8487, 0.3681, 0.8056], ["O", 0.2524, 0.5139, 0.5613], ["O", 0.6803, 0.265, 0.5934], ["Hf", 0.0027, 0.8039, 0.7285], ["Hf", 0.0507, 0.8914, 0.8892], ["Hf", 0.2621, 0.8744, 0.8033], ["O", 0.2619, 0.9857, 0.5872], ["O", 0.3057, 0.171, 0.6866], ["Hf", 0.9883, 0.1216, 0.6752], ["O", 0.2873, 0.7509, 0.6087], ["O", 0.7732, 0.5503, 0.6538], ["Zr", 0.7168, 0.9876, 0.749], ["Zr", 0.835, 0.6598, 0.8884], ["O", 0.3967, 0.2055, 0.9547], ["Zr", 0.252, 0.3338, 0.9256], ["Hf", 0.0123, 0.0363, 0.7924], ["Zr", 0.6619, 0.1177, 0.5559], ["O", 0.7599, 0.0049, 0.5951], ["O", 0.4639, 0.2924, 0.7247], ["O", 0.8004, 0.2127, 0.5243], ["Hf", 0.4934, 0.7854, 0.7276], ["O", 0.3019, 0.26, 0.5284], ["Zr", 0.5071, 0.0509, 0.93], ["O", 0.6824, 0.3572, 0.6894], ["Hf", 0.7372, 0.6687, 0.7861], ["Zr", 0.4874, 0.537, 0.925], ["Zr", 0.8536, 0.4157, 0.6952], ["Zr", 0.3848, 0.5915, 0.8257], ["Zr", 0.8183, 0.8778, 0.5462], ["O", 0.0586, 0.8018, 0.5859], ["O", 0.8939, 0.943, 0.7558], ["O", 0.1043, 0.6315, 0.4954], ["O", 0.855, 0.3204, 0.8742], ["Zr", 0.76, 0.9465, 0.8811], ["O", 0.0903, 0.7843, 0.9404], ["O", 0.6037, 0.391, 0.9168], ["O", 0.7774, 0.5017, 0.7506], ["O", 0.8319, 0.1119, 0.9111], ["O", 0.75, 0.7235, 0.523], ["O", 0.5796, 0.6172, 0.7559], ["O", 0.6775, 0.9589, 0.9456], ["Hf", 0.3509, 0.3393, 0.6756], ["O", 0.1027, 0.7389, 0.6736], ["O", 0.8427, 0.5453, 0.8314], ["O", 0.8217, 0.7856, 0.6065], ["O", 0.1699, 0.2445, 0.8747], ["O", 0.0028, 0.9368, 0.6732], ["O", 0.1818, 0.6252, 0.9791], ["O", 0.4874, 0.9993, 0.5383], ["O", 0.3748, 0.382, 0.8814], ["O", 0.1334, 0.1167, 0.5024], ["O", 0.5716, 0.9488, 0.877], ["O", 0.3895, 0.0774, 0.8832], ["Zr", 0.0844, 0.4005, 0.6231], ["O", 0.0289, 0.5641, 0.5955], ["O", 0.2062, 0.5776, 0.834], ["Hf", 0.7978, 0.9169, 0.6548], ["O", 0.913, 0.4463, 0.5125], ["O", 0.4002, 0.9338, 0.7241], ["Zr", 0.1425, 0.89, 0.6284], ["O", 0.2728, 0.779, 0.5189], ["O", 0.9313, 0.9684, 0.8475], ["O", 0.1959, 0.8086, 0.8599], ["O", 0.447, 0.2193, 0.8157], ["O", 0.1575, 0.0196, 0.834], ["O", 0.6513, 0.8262, 0.7659], ["Zr", 0.7363, 0.2681, 0.9193], ["Hf", 0.6034, 0.6055, 0.5447], ["Hf", 0.9977, 0.1786, 0.889], ["O", 0.0708, 0.0385, 0.9188], ["O", 0.2215, 0.4165, 0.7252], ["O", 0.6057, 0.1877, 0.8779], ["O", 0.8594, 0.7649, 0.6897], ["O", 0.0583, 0.293, 0.6795], ["O", 0.6244, 0.1638, 0.9729], ["Zr", 0.283, 0.1546, 0.8381], ["O", 0.0733, 0.0769, 0.6175], ["O", 0.6673, 0.3522, 0.8005], ["Zr", 0.6226, 0.4131, 0.6292], ["Zr", 0.1692, 0.1622, 0.5704], ["Zr", 0.1807, 0.6422, 0.9046], ["O", 0.3868, 0.7473, 0.7922], ["O", 0.8992, 0.3002, 0.7442], ["O", 0.2413, 0.2028, 0.7747]]}, "structure_after_r2scan": {"lattice_angstrom": [[11.336, 0.0, 0.0], [0.0, 11.336, 0.0], [0.0, 0.0, 30.345]], "sites_fractional": [["Ga", 0.0179, 0.0115, 0.4702], ["Ga", 0.2388, 0.2173, 0.469], ["Ga", 0.0022, 0.5116, 0.4698], ["Ga", 0.2179, 0.7267, 0.4637], ["Ga", 0.5471, 0.0085, 0.4771], ["Ga", 0.7322, 0.2234, 0.4645], ["Ga", 0.4945, 0.4915, 0.458], ["Ga", 0.72, 0.7108, 0.4597], ["As", 0.1235, 0.3687, 0.4262], ["As", 0.3816, 0.1092, 0.425], ["As", 0.1238, 0.8778, 0.4199], ["As", 0.3595, 0.6175, 0.4185], ["As", 0.6275, 0.3666, 0.4179], ["As", 0.8768, 0.1173, 0.4214], ["As", 0.6192, 0.8692, 0.4207], ["As", 0.877, 0.6205, 0.4183], ["Ga", 0.9981, 0.2496, 0.3754], ["Ga", 0.2538, 0.0008, 0.3743], ["Ga", 0.9986, 0.7521, 0.3734], ["Ga", 0.2402, 0.4895, 0.3734], ["Ga", 0.4929, 0.2417, 0.3748], ["Ga", 0.7484, 0.995, 0.3742], ["Ga", 0.4924, 0.7467, 0.3739], ["Ga", 0.7496, 0.4974, 0.3726], ["As", 0.125, 0.125, 0.3269], ["As", 0.375, 0.375, 0.3269], ["As", 0.125, 0.625, 0.3269], ["As", 0.375, 0.875, 0.3269], ["As", 0.625, 0.125, 0.3269], ["As", 0.875, 0.375, 0.3269], ["As", 0.625, 0.625, 0.3269], ["As", 0.875, 0.875, 0.3269], ["Ga", 0.0, 0.0, 0.2802], ["Ga", 0.25, 0.25, 0.2802], ["Ga", 0.0, 0.5, 0.2802], ["Ga", 0.25, 0.75, 0.2802], ["Ga", 0.5, 0.0, 0.2802], ["Ga", 0.75, 0.25, 0.2802], ["Ga", 0.5, 0.5, 0.2802], ["Ga", 0.75, 0.75, 0.2802], ["As", 0.125, 0.375, 0.2335], ["As", 0.375, 0.125, 0.2335], ["As", 0.125, 0.875, 0.2335], ["As", 0.375, 0.625, 0.2335], ["As", 0.625, 0.375, 0.2335], ["As", 0.875, 0.125, 0.2335], ["As", 0.625, 0.875, 0.2335], ["As", 0.875, 0.625, 0.2335], ["Ga", 0.0, 0.25, 0.1868], ["Ga", 0.25, 0.0, 0.1868], ["Ga", 0.0, 0.75, 0.1868], ["Ga", 0.25, 0.5, 0.1868], ["Ga", 0.5, 0.25, 0.1868], ["Ga", 0.75, 0.0, 0.1868], ["Ga", 0.5, 0.75, 0.1868], ["Ga", 0.75, 0.5, 0.1868], ["As", 0.125, 0.125, 0.1401], ["As", 0.375, 0.375, 0.1401], ["As", 0.125, 0.625, 0.1401], ["As", 0.375, 0.875, 0.1401], ["As", 0.625, 0.125, 0.1401], ["As", 0.875, 0.375, 0.1401], ["As", 0.625, 0.625, 0.1401], ["As", 0.875, 0.875, 0.1401], ["Ga", 0.9955, 0.0048, 0.0916], ["Ga", 0.2427, 0.2545, 0.0945], ["Ga", 0.9993, 0.5036, 0.0918], ["Ga", 0.2478, 0.7533, 0.0955], ["Ga", 0.5034, 0.9978, 0.0959], ["Ga", 0.7448, 0.2545, 0.0896], ["Ga", 0.5009, 0.5044, 0.0933], ["Ga", 0.7565, 0.7471, 0.0903], ["As", 0.1231, 0.3777, 0.0448], ["As", 0.386, 0.1397, 0.0533], ["As", 0.1325, 0.8822, 0.0453], ["As", 0.3828, 0.6432, 0.0514], ["As", 0.6207, 0.3903, 0.0411], ["As", 0.8715, 0.1264, 0.041], ["As", 0.6284, 0.8808, 0.047], ["As", 0.8908, 0.6296, 0.0382], ["Ga", 0.9734, 0.277, 0.9963], ["Ga", 0.2989, 0.9845, 0.0126], ["Ga", 0.0613, 0.7319, 0.995], ["Ga", 0.2622, 0.5147, 0.0082], ["Ga", 0.4907, 0.2598, 0.9961], ["Ga", 0.7153, 0.0281, 0.9965], ["Ga", 0.4915, 0.777, 0.9991], ["Ga", 0.7723, 0.4902, 0.9918], ["O", 0.3446, 0.6222, 0.8964], ["Hf", 0.4001, 0.6207, 0.6463], ["O", 0.8852, 0.393, 0.6241], ["O", 0.5915, 0.1664, 0.489], ["O", 0.5971, 0.6099, 0.4756], ["O", 0.4677, 0.4638, 0.5178], ["Hf", 0.1671, 0.5737, 0.7067], ["Zr", 0.3737, 0.1282, 0.745], ["O", 0.4793, 0.4683, 0.6802], ["O", 0.9915, 0.64, 0.8753], ["O", 0.5018, 0.7383, 0.6707], ["O", 0.444, 0.3138, 0.6188], ["O", 0.3321, 0.633, 0.7102], ["O", 0.0229, 0.2949, 0.5691], ["Zr", 0.5179, 0.3389, 0.8486], ["O", 0.0565, 0.2519, 0.9464], ["Hf", 0.3607, 0.389, 0.5655], ["O", 0.5404, 0.0553, 0.7576], ["O", 0.1497, 0.4643, 0.9222], ["O", 0.1005, 0.8977, 0.7604], ["O", 0.3585, 0.9931, 0.8045], ["Hf", 0.0223, 0.5914, 0.8115], ["Zr", 0.1536, 0.6586, 0.5599], ["O", 0.4367, 0.4293, 0.7932], ["O", 0.7516, 0.5625, 0.9388], ["O", 0.7153, 0.7391, 0.8445], ["O", 0.9732, 0.19, 0.8181], ["O", 0.24, 0.4906, 0.6504], ["O", 0.5228, 0.7476, 0.5661], ["O", 0.9533, 0.9206, 0.5121], ["O", 0.6831, 0.9537, 0.6837], ["O", 0.4122, 0.92, 0.9757], ["O", 0.1141, 0.6651, 0.7603], ["O", 0.0439, 0.1201, 0.7345], ["Hf", 0.5277, 0.0511, 0.8285], ["O", 0.897, 0.6988, 0.7727], ["Hf", 0.5683, 0.4202, 0.7428], ["O", 0.7096, 0.4931, 0.572], ["O", 0.7016, 0.0148, 0.8168], ["O", 0.5304, 0.6679, 0.9591], ["Zr", 0.8374, 0.3605, 0.5595], ["O", 0.0109, 0.4264, 0.7919], ["Zr", 0.3887, 0.8595, 0.5593], ["O", 0.2227, 0.2909, 0.6107], ["Zr", 0.0848, 0.2901, 0.7527], ["O", 0.3644, 0.436, 0.9692], ["O", 0.9871, 0.5318, 0.6831], ["O", 0.703, 0.9779, 0.5072], ["Zr", 0.8717, 0.6359, 0.6364], ["O", 0.8595, 0.8181, 0.9083], ["O", 0.5318, 0.5296, 0.8602], ["O", 0.4866, 0.5277, 0.5966], ["O", 0.8652, 0.1071, 0.6564], ["O", 0.8301, 0.34, 0.9724], ["Zr", 0.8336, 0.3602, 0.8055], ["O", 0.2235, 0.4937, 0.5641], ["O", 0.6706, 0.2684, 0.5902], ["Hf", 0.9947, 0.7925, 0.7247], ["Hf", 0.0357, 0.8796, 0.884], ["Hf", 0.2481, 0.8562, 0.7947], ["O", 0.293, 0.9573, 0.5985], ["O", 0.2778, 0.1643, 0.6902], ["Hf", 0.0269, 0.1198, 0.6691], ["O", 0.2859, 0.7217, 0.6065], ["O", 0.7374, 0.542, 0.6574], ["Zr", 0.6941, 0.9618, 0.7487], ["Zr", 0.8143, 0.6506, 0.8884], ["O", 0.3901, 0.199, 0.9535], ["Zr", 0.2439, 0.3249, 0.9264], ["Hf", 0.9917, 0.0248, 0.7892], ["Zr", 0.658, 0.1169, 0.5532], ["O", 0.7539, 0.0005, 0.5891], ["O", 0.449, 0.279, 0.7241], ["O", 0.7951, 0.2143, 0.5224], ["Hf", 0.4615, 0.7465, 0.7349], ["O", 0.2921, 0.2599, 0.5263], ["Zr", 0.5002, 0.044, 0.9303], ["O", 0.6739, 0.339, 0.6883], ["Hf", 0.7269, 0.6517, 0.7852], ["Zr", 0.4826, 0.53, 0.9253], ["Zr", 0.8442, 0.4001, 0.6943], ["Zr", 0.3641, 0.5617, 0.8296], ["Zr", 0.8103, 0.8732, 0.542], ["O", 0.073, 0.8065, 0.5829], ["O", 0.8745, 0.9416, 0.7475], ["O", 0.1052, 0.6288, 0.4934], ["O", 0.841, 0.3157, 0.8739], ["Zr", 0.7486, 0.9403, 0.8799], ["O", 0.0808, 0.782, 0.9376], ["O", 0.5895, 0.3741, 0.9179], ["O", 0.7632, 0.4844, 0.7503], ["O", 0.8213, 0.1048, 0.907], ["O", 0.7436, 0.7177, 0.5205], ["O", 0.5661, 0.5944, 0.7576], ["O", 0.6693, 0.956, 0.945], ["Hf", 0.3331, 0.3292, 0.6742], ["O", 0.118, 0.7343, 0.677], ["O", 0.8255, 0.5373, 0.8302], ["O", 0.8271, 0.7868, 0.6025], ["O", 0.1615, 0.2389, 0.8746], ["O", 0.0131, 0.9319, 0.6717], ["O", 0.179, 0.6279, 0.9787], ["O", 0.4834, 0.9971, 0.5346], ["O", 0.3622, 0.38, 0.8802], ["O", 0.1249, 0.1174, 0.4983], ["O", 0.5604, 0.9353, 0.8774], ["O", 0.3754, 0.0624, 0.885], ["Zr", 0.0761, 0.4129, 0.6205], ["O", 0.0184, 0.5751, 0.5952], ["O", 0.1856, 0.5523, 0.8371], ["Hf", 0.8221, 0.9327, 0.6492], ["O", 0.9042, 0.4481, 0.5103], ["O", 0.3432, 0.876, 0.7352], ["Zr", 0.1573, 0.8735, 0.6304], ["O", 0.2766, 0.7737, 0.5182], ["O", 0.9112, 0.9408, 0.8409], ["O", 0.1667, 0.7836, 0.8529], ["O", 0.4295, 0.2009, 0.8156], ["O", 0.1389, 0.9993, 0.8308], ["O", 0.6324, 0.8028, 0.7598], ["Zr", 0.7256, 0.2592, 0.9205], ["Hf", 0.593, 0.6022, 0.5434], ["Hf", 0.9876, 0.1808, 0.8889], ["O", 0.0535, 0.0319, 0.9114], ["O", 0.2077, 0.4033, 0.7276], ["O", 0.5907, 0.173, 0.8785], ["O", 0.8578, 0.7622, 0.683], ["O", 0.0419, 0.3015, 0.6777], ["O", 0.618, 0.1586, 0.9733], ["Zr", 0.2621, 0.1276, 0.8411], ["O", 0.0997, 0.0639, 0.6109], ["O", 0.6527, 0.3329, 0.7997], ["Zr", 0.6114, 0.4079, 0.63], ["Zr", 0.1508, 0.1764, 0.5649], ["Zr", 0.1667, 0.6332, 0.9051], ["O", 0.3686, 0.7164, 0.7975], ["O", 0.8876, 0.2924, 0.7448], ["O", 0.226, 0.196, 0.7789]]}, "definitions": "The barrier for holes is the channel's valence edge less the insulator's, and that for electrons is the insulator's conduction edge less the channel's. By our own rule, the glass's valence edge passes over one filled level for every 20 anions, which in oxides usually puts it 0.2 to 0.7 eV under the highest, and with nitrogen can put it further. Its conduction edge passes over up to as many empty levels that are spread over fewer than ten atoms.", "run_times": ["r²SCAN and HSE06 on the channel's crystal in our DFT code (8 atoms): 46 s on 16 vCPUs (Intel Xeon).", "melt, quench and vibrations of the glass with PET-MAD, 6 runs (99 atoms): 1,718 to 1,877 s each on 4 vCPUs (AMD EPYC).", "r²SCAN relaxation of the glass in our DFT code, 6 runs (99 atoms): 141 to 843 s each on 16 vCPUs (AMD EPYC, Intel Xeon).", "levels of the glass in our DFT code, once with HSE06 and twice with dielectric-dependent PBE0, 6 runs (99 atoms): 269 to 452 s each on 16 vCPUs (AMD EPYC).", "melt and quench of the insulator on the channel with PET-MAD, 10 runs (226 atoms): 507 to 1,978 s each on 16 vCPUs (AMD EPYC, Intel Xeon).", "r²SCAN relaxation of the stack in our DFT code, 10 runs (226 atoms): 268 to 491 s each on 16 vCPUs (AMD EPYC, Intel Xeon)."]}